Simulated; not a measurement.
{"formula": "GdAgSi", "space_group": "P-62m", "property": "band gap", "method": {"name": "HSE06, without phonons or spin–orbit coupling", "program": "dft", "known_error": "In our tests HSE06 closed several narrow gaps, of up to 0.3 eV, and an optical one of 0.75 eV. A zero can also be false where the real crystal has a lower symmetry."}, "notes": ["The remaining notes are on the crystal's structure and ground state.", "r²SCAN can choose the wrong magnetic order in a metal."], "caution": "The crystal's structure or ground state is in some doubt; see the notes after the results.", "values": {"band_gap_eV": 0.0}, "structure": {"cell": {"a": 7.087, "c": 4.226}, "sites": [["Gd", "3f", 0.4173, 0, 0], ["Ag", "3g", 0.7512, 0, 0.5], ["Si", "1a", 0, 0, 0], ["Si", "2d", "1/3", "2/3", 0.5]], "relaxed_in": "r²SCAN", "starting_structure": "a calculated one from the Materials Project"}, "ground_state": {"method": "r²SCAN", "program": "dft", "energy_above_hull_meV_per_atom": 0, "band_gap_eV": 0.0, "magnetic_order": "antiferromagnetic", "kind_of_order_is_decided_in_this_method": false}, "notes_on_the_results": {"notes": ["The valence and conduction bands overlap, by at least 0.30 eV.", "The remaining notes are on the crystal's structure and ground state.", "Learned potentials relaxed some other structures of this formula and put them higher, and DFT didn't calculate them, so one may still be lower.", "The magnetic order is undecided, since the lowest states are too close to rank with confidence."]}, "run_times": {"this_property": ["HSE06 single point with band energies, 2 runs (18 atoms, 48 k-points, bands at 5 k-points, spin-polarised): 6.6 to 16 min each on 32 vCPUs.", "PBEsol+U single point, 2 runs (18 atoms, 6 k-points, spin-polarised): 12 to 13 s each on 4 vCPUs (AMD EPYC).", "PBEsol+U search for the lowest filling of the orbitals (18 atoms, 6 k-points, spin-polarised, light settings): 99 s on 4 vCPUs (AMD EPYC).", "Together these used 12 vCPU-hours."]}}